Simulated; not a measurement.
{"formula": "K4Au8Ga", "space_group": "C2/m", "property": "Mössbauer parameters", "of": {"nucleus": "197Au"}, "method": {"name": "r²SCAN", "program": "dft", "known_error": "Those of linear gold(I) were 11 to 38% too small, and those of square-planar gold(III) up to 1.9 mm/s off, most of all where the measured one is near zero."}, "notes": ["Spin–orbit coupling is left out, which can move the gradients at and beside Au. In our tests it moved some heavy elements' by next to nothing, and Bi's in Bi₂Se₃ by over half.", "The line was fitted to shifts from −1.47 to +2.45 mm/s, so one outside that range may be further off."], "structure": {"cell": {"a": 21.019, "b": 5.691, "c": 11.018, "beta": 97.21}, "sites": [["K", "4i", 0.0144, 0, 0.3343], ["K", "4i", 0.2159, 0, 0.398], ["K", "4i", 0.2756, 0, 0.0928], ["K", "4i", 0.4533, 0, 0.1575], ["Au", "2a", 0, 0, 0], ["Au", "2d", 0, 0.5, 0.5], ["Au", "4i", 0.1243, 0, 0.9262], ["Au", "4i", 0.2908, 0, 0.7676], ["Au", "4i", 0.4008, 0, 0.6481], ["Au", "8j", 0.1023, 0.2501, 0.1321], ["Au", "8j", 0.1175, 0.2621, 0.5786], ["Ga", "4i", 0.1739, 0, 0.7363]], "relaxed_in": "r²SCAN", "starting_structure": "a calculated one from the Materials Project"}, "values": {"sites": {"Au1": {"isomer_shift_mm_per_s": null, "quadrupole_splitting_mm_per_s": -2.99, "Vzz_1e21_V_per_m2": -27.7, "asymmetry": 0.32, "Vzz_axis": "at 33° to its shortest bond (to Au)"}, "Au2": {"isomer_shift_mm_per_s": null, "quadrupole_splitting_mm_per_s": -3.15, "Vzz_1e21_V_per_m2": -28.7, "asymmetry": 0.45, "Vzz_axis": "at 26° to its shortest bond (to Au)"}, "Au3": {"isomer_shift_mm_per_s": null, "quadrupole_splitting_mm_per_s": -3.59, "Vzz_1e21_V_per_m2": -33.8, "asymmetry": 0.03, "Vzz_axis": "towards a neighbouring Ga"}, "Au4": {"isomer_shift_mm_per_s": null, "quadrupole_splitting_mm_per_s": -4.01, "Vzz_1e21_V_per_m2": -37.8, "asymmetry": 0.07, "Vzz_axis": "towards a neighbouring Ga"}, "Au5": {"isomer_shift_mm_per_s": null, "quadrupole_splitting_mm_per_s": -3.14, "Vzz_1e21_V_per_m2": -29.5, "asymmetry": 0.15, "Vzz_axis": "at 30° to its shortest bond (to Au)"}, "Au6": {"isomer_shift_mm_per_s": null, "quadrupole_splitting_mm_per_s": -2.96, "Vzz_1e21_V_per_m2": -27.6, "asymmetry": 0.23, "Vzz_axis": "at 38° to its shortest bond (to Au)"}, "Au7": {"isomer_shift_mm_per_s": null, "quadrupole_splitting_mm_per_s": -3.04, "Vzz_1e21_V_per_m2": -27.1, "asymmetry": 0.6, "Vzz_axis": "at 26° to its shortest bond (to Ga)"}}}, "ground_state": {"method": "r²SCAN", "program": "dft", "energy_above_hull_meV_per_atom": 0, "magnetic_order": "none"}, "notes_on_the_results": {"notes": ["The parameters are for atoms at rest. Velocities are for the γ ray of 77.3 keV. The splitting has the sign of eQVzz, for the ground level's tabulated quadrupole moment Q of +547 mb (Stone, IAEA, INDC(NDS)-0833, 2021). A site's number counts its element's sites in the structure's order.", "At Au1 the isomer shift comes out as +3.24 mm/s.", "At Au2 the isomer shift comes out as +3.54 mm/s.", "At Au3 the isomer shift comes out as +5.01 mm/s.", "At Au4 the isomer shift comes out as +4.62 mm/s.", "At Au5 the isomer shift comes out as +3.08 mm/s.", "At Au6 the isomer shift comes out as +2.71 mm/s.", "At Au7 the isomer shift comes out as +3.96 mm/s.", "By Löwdin's projections in the DFT code, Au3's d orbitals hold 9.78 electrons, and dxy + dx²−y² − (dxz + dyz)/2 − dz² is +0.12, with z along the axis of Vzz; Au4's d orbitals hold 9.77 electrons, and dxy + dx²−y² − (dxz + dyz)/2 − dz² is +0.12, with z along the axis of Vzz; Au5's d orbitals hold 9.80 electrons, and dxy + dx²−y² − (dxz + dyz)/2 − dz² is +0.07, with z along the axis of Vzz. These counts move charge from anions to cations, so they compare only between sites with like neighbours, and to about 0.03 electron. A positive imbalance makes Vzz more positive, but uneven p orbitals, which aren't counted, often outweigh it.", "The isomer shift is against a source in Pt, from the density at the nucleus by a straight line that is fitted to the measured shifts of 12 sites. It misses those by nearly a fifth of their range, so the shift isn't given as a value."]}, "run_times": {"this_property": ["r²SCAN single point with electric field gradients (26 atoms, 160 k-points): 42 s on 16 vCPUs (Intel Xeon).", "r²SCAN single point with electric field gradients on a coarser k-mesh as a check (26 atoms, 80 k-points): 2.6 min on 4 vCPUs (Intel Xeon).", "r²SCAN single point (26 atoms, 162 k-points): 54 s on 16 vCPUs (AMD EPYC).", "Together these used 36 vCPU-minutes."]}}